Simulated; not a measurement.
{"series": "Guests in place of Al at the coincidence interface of NiAl(110) with Ta-terminated WC-type TaN(0001)", "what_changes": "the guest", "about": "These values are gathered from the members' own records, and the series may have further members that aren't given here. A pair of members is compared in the methods that have both. The methods disagree on it if two put it in opposite orders, each by more than any stated margin, and it's otherwise too close to tell if one is within that margin. Signs are counted likewise. A percentage is null where the mean size is within the margin. Agreement between methods doesn't show that they're right.", "quantities": [{"quantity": "segregation energy, in eV: the guest's lowest form at the interface less its lowest in the bulk, so negative where it's bound", "methods_and_checks": [{"for": ["Si in place of Al", "P in place of Al", "S in place of Al", "Cl in place of Al", "Ti in place of Al", "Ni in place of Al", "Cu in place of Al", "Ru in place of Al"], "about": "r²SCAN relaxations, from a learned potential's search, with the other methods as single points on those structures, scaled to their own lattices. They're at 0 K, with one guest in a small periodic cell. A guest is kept to its named sort of site, in the bulk too, though it may prefer another. In our tests on 6 cases at interfaces, twice the area moved the lowest segregation energy by 0.04 eV on average (8% of the mean size, and at most 0.11 eV), and the change in the work of separation by 0.07 eV on average (8% of the mean size, and at most 0.18 eV). Harder searches on other potentials found a form over 0.05 eV lower, in the bulk or at the interface, in none of 20 random cases, and on the faces in 4 of 20. None of those tests had a compound wire or SiO2. Too few measurements could be compared to pass or fail our segregation energies at interfaces. Against the only one, a loosely measured enthalpy at Al's interface with Al₂O₃, r²SCAN bound the guest too weakly, by 57% of the measured size."}, {"for": ["Mn in place of Al", "Co in place of Al"], "about": "r²SCAN relaxations, from a learned potential's search, with the other methods as single points on those structures, scaled to their own lattices. They're at 0 K, with one guest in a small periodic cell. A guest is kept to its named sort of site, in the bulk too, though it may prefer another. In our tests on 6 cases at interfaces, twice the area moved the lowest segregation energy by 0.04 eV on average (8% of the mean size, and at most 0.11 eV), and the change in the work of separation by 0.07 eV on average (8% of the mean size, and at most 0.18 eV). Harder searches on other potentials found a form over 0.05 eV lower, in the bulk or at the interface, in none of 20 random cases, and on the faces in 4 of 20. None of those tests had a compound wire or SiO2. Too few measurements could be compared to pass or fail our segregation energies at interfaces. Against the only one, a loosely measured enthalpy at Al's interface with Al₂O₃, r²SCAN bound the guest too weakly, by 57% of the measured size."}], "members": [{"member": "Si in place of Al", "r²SCAN": -0.79, "PBEsol": -0.73, "RPBE": -0.74}, {"member": "P in place of Al", "r²SCAN": -1.7, "PBEsol": -1.55, "RPBE": -1.52}, {"member": "S in place of Al", "r²SCAN": -2.09, "PBEsol": -1.88, "RPBE": -1.66}, {"member": "Cl in place of Al", "r²SCAN": -1.9, "PBEsol": -1.77, "RPBE": -1.69}, {"member": "Ti in place of Al", "r²SCAN": -0.16, "PBEsol": -0.15, "RPBE": -0.15}, {"member": "Mn in place of Al", "r²SCAN": -0.26, "PBEsol": -0.44, "RPBE": -0.34}, {"member": "Co in place of Al", "r²SCAN": -0.82, "PBEsol": -1.03, "RPBE": -0.94}, {"member": "Ni in place of Al", "r²SCAN": -0.89, "PBEsol": -0.86, "RPBE": -0.8}, {"member": "Cu in place of Al", "r²SCAN": -0.54, "PBEsol": -0.53, "RPBE": -0.47}, {"member": "Ru in place of Al", "r²SCAN": -1.6, "PBEsol": -1.55, "RPBE": -1.47}], "agreement": {"margin": 0.05, "PBEsol against r²SCAN": {"on_each_member's_sign": {"agree": 10, "disagree": 0}, "on_each_pair's_order": {"agree": 42, "disagree": 1, "too_close_to_tell": 2}, "mean_difference": 0.026, "mean_absolute_difference_as_percent_of_the_mean_size": 9.7, "mean_absolute_difference_in_changes_between_members_as_percent_of_their_mean_size": 18.5}, "RPBE against r²SCAN": {"on_each_member's_sign": {"agree": 10, "disagree": 0}, "on_each_pair's_order": {"agree": 41, "disagree": 1, "too_close_to_tell": 3}, "mean_difference": 0.097, "mean_absolute_difference_as_percent_of_the_mean_size": 12.7, "mean_absolute_difference_in_changes_between_members_as_percent_of_their_mean_size": 21.8}}}, {"quantity": "change in the ideal work of separation, in eV for each guest, when the interface is parted into two free faces, with the guest on the face of the wire", "methods_and_checks": [{"for": ["Si in place of Al", "P in place of Al", "S in place of Al", "Cl in place of Al", "Ti in place of Al", "Ni in place of Al", "Cu in place of Al", "Ru in place of Al"], "about": "r²SCAN relaxations, from a learned potential's search, with the other methods as single points on those structures, scaled to their own lattices. They're at 0 K, with one guest in a small periodic cell. A guest is kept to its named sort of site, in the bulk too, though it may prefer another. In our tests on 6 cases at interfaces, twice the area moved the lowest segregation energy by 0.04 eV on average (8% of the mean size, and at most 0.11 eV), and the change in the work of separation by 0.07 eV on average (8% of the mean size, and at most 0.18 eV). Harder searches on other potentials found a form over 0.05 eV lower, in the bulk or at the interface, in none of 20 random cases, and on the faces in 4 of 20. None of those tests had a compound wire or SiO2. This sort missed its lab check, of the sign of a guest's effect on adhesion. With the guest in the lowest form that counted on either face, r²SCAN (in some cases r²SCAN+rVV10) had the right sign in 12 of 13 cases where it lowers a measured adhesion, and in 6 of 11 where it raises one (3 of 11 before we found values on oxides' faces unsound, and stopped counting them). With the guest kept on the wire's face those were 9 of 13 and 9 of 11. Most of the measurements are loose, and a bare face can be far more reactive than a real one."}, {"for": ["Mn in place of Al", "Co in place of Al"], "about": "r²SCAN relaxations, from a learned potential's search, with the other methods as single points on those structures, scaled to their own lattices. They're at 0 K, with one guest in a small periodic cell. A guest is kept to its named sort of site, in the bulk too, though it may prefer another. In our tests on 6 cases at interfaces, twice the area moved the lowest segregation energy by 0.04 eV on average (8% of the mean size, and at most 0.11 eV), and the change in the work of separation by 0.07 eV on average (8% of the mean size, and at most 0.18 eV). Harder searches on other potentials found a form over 0.05 eV lower, in the bulk or at the interface, in none of 20 random cases, and on the faces in 4 of 20. None of those tests had a compound wire or SiO2. This sort missed its lab check, of the sign of a guest's effect on adhesion. With the guest in the lowest form that counted on either face, r²SCAN (in some cases r²SCAN+rVV10) had the right sign in 12 of 13 cases where it lowers a measured adhesion, and in 6 of 11 where it raises one (3 of 11 before we found values on oxides' faces unsound, and stopped counting them). With the guest kept on the wire's face those were 9 of 13 and 9 of 11. Most of the measurements are loose, and a bare face can be far more reactive than a real one."}], "members": [{"member": "Si in place of Al", "note": "In r²SCAN, on the faces, the cell without the guest is magnetic, which may be an artefact. The clean NiAl parts more easily within itself, so this isn't where the joint would break, and its own atoms may also gain by staying on the other face.", "r²SCAN": 0.48, "PBEsol": 0.48, "RPBE": 0.43}, {"member": "P in place of Al", "note": "In r²SCAN, on the faces, the cell without the guest is magnetic, which may be an artefact. The clean NiAl parts more easily within itself, so this isn't where the joint would break, and its own atoms may also gain by staying on the other face.", "r²SCAN": 0.56, "PBEsol": 0.59, "RPBE": 0.46}, {"member": "S in place of Al", "note": "In r²SCAN, on the faces, the cell without the guest is magnetic, which may be an artefact. The clean NiAl parts more easily within itself, so this isn't where the joint would break, and its own atoms may also gain by staying on the other face.", "r²SCAN": -0.14, "PBEsol": 0.23, "RPBE": -0.52}, {"member": "Cl in place of Al", "note": "In r²SCAN, on the faces, the cell without the guest is magnetic, which may be an artefact. The clean NiAl parts more easily within itself, so this isn't where the joint would break, and its own atoms may also gain by staying on the other face.", "r²SCAN": -2.18, "PBEsol": -1.72, "RPBE": -2.15}, {"member": "Ti in place of Al", "note": "In r²SCAN, on the faces, the cell without the guest is magnetic, which may be an artefact. The clean NiAl parts more easily within itself, so this isn't where the joint would break, and its own atoms may also gain by staying on the other face.", "r²SCAN": -0.06, "PBEsol": -0.06, "RPBE": -0.04}, {"member": "Mn in place of Al", "note": "In r²SCAN, on the faces, the cell without the guest is magnetic, which may be an artefact. The clean NiAl parts more easily within itself, so this isn't where the joint would break, and its own atoms may also gain by staying on the other face.", "r²SCAN": 0.27, "PBEsol": 0.41, "RPBE": 0.32}, {"member": "Co in place of Al", "note": "In r²SCAN, on the faces, the cell without the guest is magnetic, which may be an artefact. In r²SCAN, on the faces, the program questioned a state or an energy (lower_state_not_reached). The clean NiAl parts more easily within itself, so this isn't where the joint would break, and its own atoms may also gain by staying on the other face.", "r²SCAN": 0.82, "PBEsol": 0.98, "RPBE": 0.91}, {"member": "Ni in place of Al", "note": "In r²SCAN, on the faces, the cell without the guest is magnetic, which may be an artefact. The clean NiAl parts more easily within itself, so this isn't where the joint would break, and its own atoms may also gain by staying on the other face.", "r²SCAN": 0.92, "PBEsol": 0.9, "RPBE": 0.84}, {"member": "Cu in place of Al", "note": "In r²SCAN, on the faces, the cell without the guest is magnetic, which may be an artefact. The clean NiAl parts more easily within itself, so this isn't where the joint would break, and its own atoms may also gain by staying on the other face.", "r²SCAN": 0.66, "PBEsol": 0.65, "RPBE": 0.6}, {"member": "Ru in place of Al", "note": "In r²SCAN, on the faces, the cell without the guest is magnetic, which may be an artefact. The clean NiAl parts more easily within itself, so this isn't where the joint would break, and its own atoms may also gain by staying on the other face.", "r²SCAN": 1.46, "PBEsol": 1.43, "RPBE": 1.35}], "agreement": {"margin": 0.05, "PBEsol against r²SCAN": {"on_each_member's_sign": {"agree": 9, "disagree": 1}, "on_each_pair's_order": {"agree": 43, "disagree": 2}, "mean_difference": 0.11, "mean_absolute_difference_as_percent_of_the_mean_size": 16.2, "mean_absolute_difference_in_changes_between_members_as_percent_of_their_mean_size": 18.4}, "RPBE against r²SCAN": {"on_each_member's_sign": {"agree": 9, "disagree": 0, "too_close_to_tell": 1}, "on_each_pair's_order": {"agree": 43, "disagree": 1, "too_close_to_tell": 1}, "mean_difference": -0.059, "mean_absolute_difference_as_percent_of_the_mean_size": 12.8, "mean_absolute_difference_in_changes_between_members_as_percent_of_their_mean_size": 13.8}}}, {"quantity": "change in the ideal work of separation, in eV for each guest, when the interface is parted into two free faces, with the guest on the face of the other material", "methods_and_checks": [{"for": ["Si in place of Al", "P in place of Al", "S in place of Al", "Cl in place of Al", "Ni in place of Al", "Cu in place of Al", "Ru in place of Al"], "about": "r²SCAN relaxations, from a learned potential's search, with the other methods as single points on those structures, scaled to their own lattices. They're at 0 K, with one guest in a small periodic cell. A guest is kept to its named sort of site, in the bulk too, though it may prefer another. In our tests on 6 cases at interfaces, twice the area moved the lowest segregation energy by 0.04 eV on average (8% of the mean size, and at most 0.11 eV), and the change in the work of separation by 0.07 eV on average (8% of the mean size, and at most 0.18 eV). Harder searches on other potentials found a form over 0.05 eV lower, in the bulk or at the interface, in none of 20 random cases, and on the faces in 4 of 20. None of those tests had a compound wire or SiO2. This sort missed its lab check, of the sign of a guest's effect on adhesion. With the guest in the lowest form that counted on either face, r²SCAN (in some cases r²SCAN+rVV10) had the right sign in 12 of 13 cases where it lowers a measured adhesion, and in 6 of 11 where it raises one (3 of 11 before we found values on oxides' faces unsound, and stopped counting them). With the guest kept on the wire's face those were 9 of 13 and 9 of 11. Most of the measurements are loose, and a bare face can be far more reactive than a real one."}, {"for": ["Mn in place of Al", "Co in place of Al"], "about": "r²SCAN relaxations, from a learned potential's search, with the other methods as single points on those structures, scaled to their own lattices. They're at 0 K, with one guest in a small periodic cell. A guest is kept to its named sort of site, in the bulk too, though it may prefer another. In our tests on 6 cases at interfaces, twice the area moved the lowest segregation energy by 0.04 eV on average (8% of the mean size, and at most 0.11 eV), and the change in the work of separation by 0.07 eV on average (8% of the mean size, and at most 0.18 eV). Harder searches on other potentials found a form over 0.05 eV lower, in the bulk or at the interface, in none of 20 random cases, and on the faces in 4 of 20. None of those tests had a compound wire or SiO2. This sort missed its lab check, of the sign of a guest's effect on adhesion. With the guest in the lowest form that counted on either face, r²SCAN (in some cases r²SCAN+rVV10) had the right sign in 12 of 13 cases where it lowers a measured adhesion, and in 6 of 11 where it raises one (3 of 11 before we found values on oxides' faces unsound, and stopped counting them). With the guest kept on the wire's face those were 9 of 13 and 9 of 11. Most of the measurements are loose, and a bare face can be far more reactive than a real one."}], "members": [{"member": "Si in place of Al", "note": "In r²SCAN, on the faces, the cell without the guest is magnetic, which may be an artefact. The clean NiAl parts more easily within itself, so this isn't where the joint would break, and its own atoms may also gain by staying on the other face.", "r²SCAN": 2.2, "PBEsol": 2.41, "RPBE": 1.71}, {"member": "P in place of Al", "note": "In r²SCAN, on the faces, the cell without the guest is magnetic, which may be an artefact. The clean NiAl parts more easily within itself, so this isn't where the joint would break, and its own atoms may also gain by staying on the other face.", "r²SCAN": 0.45, "PBEsol": 0.81, "RPBE": -0.01}, {"member": "S in place of Al", "note": "In r²SCAN, on the faces, the cell without the guest is magnetic, which may be an artefact. The clean NiAl parts more easily within itself, so this isn't where the joint would break, and its own atoms may also gain by staying on the other face.", "r²SCAN": -2.13, "PBEsol": -1.68, "RPBE": -2.47}, {"member": "Cl in place of Al", "note": "In r²SCAN, on the faces, the cell without the guest is magnetic, which may be an artefact. The clean NiAl parts more easily within itself, so this isn't where the joint would break, and its own atoms may also gain by staying on the other face.", "r²SCAN": -3.56, "PBEsol": -3.07, "RPBE": -3.46}, {"member": "Mn in place of Al", "note": "In r²SCAN, on the faces, the cell without the guest is magnetic, which may be an artefact. The clean NiAl parts more easily within itself, so this isn't where the joint would break, and its own atoms may also gain by staying on the other face.", "r²SCAN": 1.88, "PBEsol": 2.55, "RPBE": 1.71}, {"member": "Co in place of Al", "note": "In r²SCAN, on the faces, the cell without the guest is magnetic, which may be an artefact. In r²SCAN, on the faces, the program questioned a state or an energy (lower_state_not_reached). The clean NiAl parts more easily within itself, so this isn't where the joint would break, and its own atoms may also gain by staying on the other face.", "r²SCAN": 1.95, "PBEsol": 2.17, "RPBE": 1.44}, {"member": "Ni in place of Al", "note": "In r²SCAN, on the faces, the cell without the guest is magnetic, which may be an artefact. The clean NiAl parts more easily within itself, so this isn't where the joint would break, and its own atoms may also gain by staying on the other face.", "r²SCAN": 2.02, "PBEsol": 2.15, "RPBE": 1.46}, {"member": "Cu in place of Al", "note": "In r²SCAN, on the faces, the cell without the guest is magnetic, which may be an artefact. The clean NiAl parts more easily within itself, so this isn't where the joint would break, and its own atoms may also gain by staying on the other face.", "r²SCAN": 1.85, "PBEsol": 1.96, "RPBE": 1.26}, {"member": "Ru in place of Al", "note": "In r²SCAN, on the faces, the cell without the guest is magnetic, which may be an artefact. The clean NiAl parts more easily within itself, so this isn't where the joint would break, and its own atoms may also gain by staying on the other face.", "r²SCAN": 1.68, "PBEsol": 2.08, "RPBE": 1.28}], "agreement": {"margin": 0.05, "PBEsol against r²SCAN": {"on_each_member's_sign": {"agree": 9, "disagree": 0}, "on_each_pair's_order": {"agree": 30, "disagree": 4, "too_close_to_tell": 2}, "mean_difference": 0.338, "mean_absolute_difference_as_percent_of_the_mean_size": 17.2, "mean_absolute_difference_in_changes_between_members_as_percent_of_their_mean_size": 10.3}, "RPBE against r²SCAN": {"on_each_member's_sign": {"agree": 8, "disagree": 0, "too_close_to_tell": 1}, "on_each_pair's_order": {"agree": 30, "disagree": 2, "too_close_to_tell": 4}, "mean_difference": -0.38, "mean_absolute_difference_as_percent_of_the_mean_size": 20.4, "mean_absolute_difference_in_changes_between_members_as_percent_of_their_mean_size": 11.3}}}]}